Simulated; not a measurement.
{"formula": "Y3PtGa3Sn2", "space_group": "P-62m", "property": "orbital make-up of the electronic states", "method": {"name": "r²SCAN, with Löwdin's projections of the states", "program": "our DFT code", "known_error": "In our tests on 61 crystals, our DFT code and VASP agreed within 0.05 eV on a centre and 1 point on a share nine times in ten, but another choice of orbitals often changes a share by 10 to 60% of itself, and typically moves a centre by 0.1 eV, or by 0.3 for an early metal's d and 0.7 for a metal's p."}, "notes": ["Our DFT code projects the states on free atoms' orbitals, made orthogonal by Löwdin's method, and our own script averages over energy, so counts and shares are approximate.", "A shell's centre is the mean energy of the middle 80% of its filled states, over all its element's atoms, and its marks are the means around their 10% and 90% points. Its count includes its share of the bonds, so a formally empty shell has one too.", "Energies are from the Fermi level, and states are counted down to −12 eV, or −17 for Y 4d, Ga 4s, Ga 4p, Sn 5s and Sn 5p. A shell may have gaps between its marks, so its centre is a mean and needn't be a level. Weight in a distant band can pull a mark far out, and the centre too.", "Densities of states are of both spins, and are converged to about 5%, except beside narrow peaks and in dips. Those at the Fermi level are averaged over about 0.1 eV, so beside a steep edge they take in its tail.", "The rest of the states lies in shells that aren't named, such as most elements' outer s, or in no orbital, as between the atoms. Most metals' empty p shells aren't projected on, so their neighbours' counts and shares take in part of that weight.", "The d shell of Y is wide enough to take in part of the neighbours' states, so its weight in the filled states and at the Fermi level can be too high.", "These states are calculated without spin–orbit coupling, which would split Pt 5d and Sn 5p."], "values": {"filled_shells": {"Y 4d": {"electrons_per_atom": 2.1, "centre_eV": -2.73, "lower_mark_eV": -7.2, "upper_mark_eV": -0.4}, "Pt 5d": {"electrons_per_atom": 8.9, "centre_eV": -4.15, "lower_mark_eV": -5.5, "upper_mark_eV": -2.7}, "Ga 4s": {"electrons_per_atom": 1.1, "centre_eV": -6.88, "lower_mark_eV": -9.9, "upper_mark_eV": -1.9}, "Ga 4p": {"electrons_per_atom": 2.2, "centre_eV": -3.77, "lower_mark_eV": -8.3, "upper_mark_eV": -1.1}, "Sn 5s": {"electrons_per_atom": 1.3, "centre_eV": -8.09, "lower_mark_eV": -9.7, "upper_mark_eV": -4.3}, "Sn 5p": {"electrons_per_atom": 2.9, "centre_eV": -2.96, "lower_mark_eV": -6.2, "upper_mark_eV": -1.3}}, "states_at_the_fermi_level_per_eV_per_atom": 0.42, "mean_states_per_eV_per_atom_in_ranges_from_the_fermi_level": {"−1.5 to 0 eV": 0.32, "−0.3 to 0 eV": 0.42, "0 to 0.3 eV": 0.51, "0 to 1.5 eV": 0.57}, "shares_at_the_fermi_level_percent": {"Y 4d": 47, "Ga 4p": 17, "Pt 5d": 10, "Sn 5p": 10, "Ga 4s": 8, "Sn 5s": 2, "the rest": 6}, "states_at_the_fermi_level_per_eV_per_atom_of_its_element": {"Y 4d": 0.6, "Pt 5d": 0.39, "Ga 4s": 0.096, "Ga 4p": 0.22, "Sn 5s": 0.037, "Sn 5p": 0.18}}, "structure": {"cell": {"a": 7.3, "c": 4.323}, "sites": [["Y", "3f", 0.3914, 0, 0], ["Pt", "1a", 0, 0, 0], ["Ga", "3g", 0.7766, 0, 0.5], ["Sn", "2d", "1/3", "2/3", 0.5]], "relaxed_in": "r²SCAN", "starting_structure": "a calculated one from the Alexandria database"}, "ground_state": {"method": "r²SCAN", "program": "our DFT code", "energy_above_hull_meV_per_atom": 87, "magnetic_order": "none"}, "notes_on_the_results": {"notes": ["Within 1.5 eV of the Fermi level the density of states, per eV and atom and averaged over about 0.1 eV, is highest (0.81) at +1.45 eV. Within 1.5 eV of the Fermi level it is lowest (0.17) at −0.65 eV."]}, "run_times": {"this_property": ["Our DFT code, r²SCAN single point with density of states (9 atoms, 288 k-points, 1,815-point k-mesh for the density of states): 25 s on 16 vCPUs (AMD EPYC)."]}}